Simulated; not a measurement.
{"formula": "Ca6NiSb2", "space_group": "P-62m", "property": "a calculation that gave no result", "of": {"calculation": "a calculation of field gradients", "settings": {"element": "Sb", "spin_orbit": false}}, "method": {"name": "a calculation of field gradients, for the crystal as relaxed in r²SCAN+rVV10", "program": "dft"}, "notes": ["The remaining notes are on the crystal's structure and ground state.", "r²SCAN+rVV10 can choose the wrong magnetic order, or give one to a crystal that really has none."], "caution": "The crystal's structure or ground state is in some doubt; see the notes after the results.", "structure": {"cell": {"a": 8.214, "c": 4.525}, "sites": [["Ca", "3f", 0.4063, 0, 0], ["Ca", "3g", 0.7574, 0, 0.5], ["Ni", "1a", 0, 0, 0], ["Sb", "2d", "1/3", "2/3", 0.5]], "relaxed_in": "r²SCAN+rVV10", "starting_structure": "a calculated one from the Alexandria database"}, "ground_state": {"method": "r²SCAN+rVV10", "program": "dft", "energy_above_hull_meV_per_atom": 72, "magnetic_order": "antiferromagnetic"}, "notes_on_the_results": {"notes": ["The electrons settled in another state when they were calculated again.", "The remaining notes are on the crystal's structure and ground state.", "In its magnetic order, a distortion strains the crystal by up to 1.0% and shifts atoms by up to 0.06 Å, which is averaged out in the structure that is given.", "Calculated moments can open a gap as narrow as this crystal's in one that is really a metal, as r²SCAN's do in TaSe₂, though a real gap may also be wider."]}, "run_times": {"this_calculation": ["r²SCAN+rVV10 single point with electric field gradients, 2 runs (18 atoms, 72 k-points, spin-polarised): 6.0 to 8.2 min each on 16 vCPUs (Intel Xeon)."]}}